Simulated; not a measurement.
{"formula": "Mn3Fe2Ge3O12", "space_group": "Ia-3d", "property": "electronic permittivity and Born charges", "method": {"name": "HSE06 perturbation theory, with the ions held, on the structure from r²SCAN+U (U = 1.7 eV on Mn and 2.5 eV on Fe), in its magnetic order", "program": "dft", "known_error": "In our tests of HSE06 on 15 magnetic insulators, beside four in which it gave no value or didn't finish, the electronic permittivity was typically 6% from the measured one, and no crystal's mean error was much over 10%, except in two compounds of Eu, whose values were 20 and 51% too high."}, "notes": ["The indices and the reflectance, at normal incidence, hold well below the gap and above the vibrations, and the polarisability is by Clausius and Mossotti's relation.", "Tensors have x along a and y in the plane of a and b, and a Born tensor is that of the atom at its site's listed position, with a row for each direction of the field.", "The structure's stability wasn't tested in HSE06.", "The remaining notes are on the crystal's structure and ground state.", "In our tests on oxides, the gap in r²SCAN with a U missed measured ones by 0.5 eV on average, and was about as often too wide as too narrow.", "r²SCAN+U can choose the wrong magnetic order, or give one to a crystal that really has none."], "values": {"electronic_permittivity": 4.09, "refractive_index": 2.02, "principal_refractive_indices": [2.022, 2.022, 2.022], "birefringence": 0.0, "reflectance_below_the_gap": 0.114, "electronic_polarisability_Å3_per_formula_unit": 26.8, "electronic_permittivity_tensor": [[4.09, 0, 0], [0, 4.09, 0], [0, 0, 4.09]], "born_charges_e": [{"site": "Mn", "mean": 2.58, "tensor": [[2.66, 0, 0], [0, 2.53, 0.15], [0, 0.15, 2.53]]}, {"site": "Fe", "mean": 3.91, "tensor": [[3.91, -0.27, 0.03], [0.03, 3.91, -0.27], [-0.27, 0.03, 3.91]]}, {"site": "Ge", "mean": 3.48, "tensor": [[3.78, 0, 0], [0, 3.33, -0.37], [0, 0.37, 3.33]]}, {"site": "O", "mean": -2.17, "tensor": [[-1.98, 0.02, -0.41], [0.13, -1.76, 0.02], [-0.52, 0.09, -2.76]]}]}, "measured": ["Measured: refractive index 2.044 (at 589 nm)."], "structure": {"cell": {"a": 12.104}, "sites": [["Mn", "24c", 0.125, 0, 0.25], ["Fe", "16a", 0, 0, 0], ["Ge", "24d", 0.375, 0, 0.25], ["O", "96h", 0.0304, 0.0544, 0.6539]], "relaxed_in": "r²SCAN+U (U = 1.7 eV on Mn and 2.5 eV on Fe)", "starting_structure": "a measured one from the Crystallography Open Database"}, "ground_state": {"method": "r²SCAN+U", "program": "dft", "energy_above_hull_meV_per_atom": 16, "magnetic_order": "ferrimagnetic"}, "run_times": {"this_property": ["HSE06 single point (80 atoms, 2×2×2 k-mesh, spin-polarised): 2.3 min on 16 vCPUs (Intel Xeon).", "HSE06 DFPT permittivity and Born charges with their ground state (80 atoms, 2×2×2 k-mesh, further k-points of its own for the field's response, spin-polarised): 19 min on 32 vCPUs (Intel Xeon).", "Together these used 11 vCPU-hours."]}}